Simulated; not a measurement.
{"formula": "Ga3AlAs4", "space_group": "P-43m", "property": "a dopant's or impurity's charge states, levels and formation energy", "of": {"defect": "Ag on Ga's site"}, "series": ["Guests on Ga's site in Ga3AlAs4 (P-43m)", "Ag on Ga's site in different crystals"], "results": {"r²SCAN": {"method": {"name": "r²SCAN supercell at one k-point, searched from several starting structures in PBEsol, corrected for its size, and set against HSE06's band edges, with the energies of the states that are stable or nearly so from a larger supercell of 96 atoms at four k-points", "program": "VASP 6.6.1 for the supercells and the alignment of the band edges, and our DFT code for the host's permittivities, gap in HSE06 and competing phases, with our own scripts for the search, the relaxations and the size correction", "known_error": "As it's run here, against 33 measured levels of 4d and 5d metals on a site (21 in Si or Ge), this method was 0.18 eV off on average, or 14% of the gap (35% at worst), and mostly too high, where guessing mid-gap is 26% off. Any that it didn't find in the gap (5) count as at its edge. That passed our mark. The tests of the method as it's run here weren't blind: the calculation, and our rules for which values count, were refined after results on those cases had been seen, though nothing was fitted to them. Formation energies were checked only for 8 interstitial 3d metals in Si, and were 0.43 eV (16%) from measured ones on average, and mostly too low.", "formation_energies": "They are VASP's, all raised by 0.01 eV, which is our DFT code's difference from it on single points at a charge of −2, each with its own elements. That is because VASP's PAW files here are lighter."}, "values": {"host_band_gap_in_HSE06_eV": 1.67, "stable_charges": [0, -1, -2], "transition_levels": [{"charges": "0/-1", "above_valence_band_eV": 0.42, "below_conduction_band_eV": 1.25}, {"charges": "-1/-2", "above_valence_band_eV": 0.82, "below_conduction_band_eV": 0.86}], "formation_energy_with_fermi_level_at_valence_band_top_eV": {"+2": 2.67, "+1": 2.01, "0": 1.8, "-1": 2.22, "-2": 3.03}, "formation_energy_with_fermi_level_in_mid_gap_eV": 1.36, "growth_for_these_energies": {"favours_the_defect": "most", "chemical_potentials_from_elements_at_0_K_eV": {"Ag": 0.0, "Ga": -0.9}, "in_equilibrium_with": ["elemental Ag", "elemental As", "solid GaAs from the Materials Project"]}, "unpaired_electrons": {"0": null, "-1": 1, "-2": 0}, "capture_of_a_carrier": {"check_of_the_relaxation_energy": {"method": "r²SCAN in VASP, on its own structures, corrected for each cell's size", "in_the_first_supercell_at_one_k_point_eV": 0.12, "in_96_atoms_with_four_k_points_eV": 0.09, "note": "With those four the defect's level is a partly filled band, which can hide a real Jahn–Teller distortion, so that cell's value may itself be too low."}, "charge_before": -1, "captures": "electron", "zero_phonon_line_eV": 0.86, "relaxation_energy_eV": 0.12, "mean_phonon_energy_meV": 26, "huang_rhys_factor": 4.7, "classical_barrier_to_nonradiative_capture_eV": 1.1, "emission_peak_if_radiative_eV": 0.73, "emission_width_at_300_K_eV": 0.19}}, "bader_charges": {"method": "Bader's partition of r²SCAN's density in our DFT code, on VASP's structures and spins, in units of e. They are usually much smaller than formal charges.", "by_the_cell's_charge": {"0": {"guest": 0.11, "atom_that_it_replaces": 0.77, "nearest_neighbours": [{"element": "As", "count": 4, "mean_charge": -0.97, "in_the_perfect_crystal": -1.1}]}, "−1": {"guest": 0.09, "atom_that_it_replaces": 0.77, "nearest_neighbours": [{"element": "As", "count": 4, "mean_charge": -1.04, "in_the_perfect_crystal": -1.1}]}, "−2": {"guest": 0.05, "atom_that_it_replaces": 0.77, "nearest_neighbours": [{"element": "As", "count": 4, "mean_charge": -1.1, "in_the_perfect_crystal": -1.1}]}}}, "second_code": {"method": "Our DFT code repeated the stable states in r²SCAN as single points on VASP's structures and spins, with its own PAW files and its own energies of the elements. It then searched each for a lower electronic state, with the spin free and the atoms held. The structures, the band edges, any change in a larger supercell and any hydrogen-like estimate are taken from the first calculation, so those aren't checked.", "levels_above_valence_band": {"(0/−1)": {"VASP_eV": 0.42, "dft_eV": 0.42, "difference_as_percent_of_the_gap": -0.1}, "(−1/−2)": {"VASP_eV": 0.82, "dft_eV": 0.81, "difference_as_percent_of_the_gap": -0.2}}, "formation_energy_from_the_elements_in_mid_gap": {"VASP_eV": 2.26, "dft_eV": 2.27, "difference_as_percent": 0.4}, "search_by_charge": {"0": "It found no state more than 0.05 eV lower.", "−1": "It found no state more than 0.05 eV lower.", "−2": "It found no state more than 0.05 eV lower."}}, "g0w0": {"method": "Our DFT code ran G₀W₀ from r²SCAN, without spin–orbit coupling, on the host's own cell, with a k-mesh of 3×3×3, and on the defect's closed shells, with the supercell's 48 sites and one k-point. A closed shell's quasiparticle gives the level with the atoms held, and our own code corrects that for the cell's size, taking its charge as a point. VASP's energy of the relaxation that follows is added where an electron leaves, and subtracted where one arrives. A level that takes several electrons at once is the mean of its steps. These levels weren't converged in the cell's size or checked against measurements, and a d or f level can depend strongly on the functional from which G₀W₀ starts.", "host's_gap_eV": 1.77, "levels": {"(−1/−2)": {"r²SCAN's_level_as_percent_of_HSE06's_gap": 49, "G₀W₀'s_level_above_its_valence_band_eV": 0.83, "as_percent_of_its_gap": 47, "steps": [{"from_charge": -2, "to_charge": -1, "G₀W₀'s_level_with_the_atoms_held_eV": 0.57, "r²SCAN's_relaxation_energy_eV": 0.1, "change_in_a_larger_supercell_eV": 0.16}]}}}}, "HSE06": {"method": {"name": "HSE06 supercell at one k-point, with the atoms relaxed from where r²SCAN left them after a search in PBEsol, and corrected for its size, with r²SCAN's changes of energy in a larger supercell of 96 atoms at four k-points", "program": "Our DFT code, after the semilocal runs in VASP 6.6.1, with our own scripts for the search, the relaxations and the size correction", "known_error": "As it's run here, against 33 measured levels of 4d and 5d metals on a site (21 in Si or Ge), this method was 0.12 eV off on average, or 10% of the gap (32% at worst), and mostly too high, where guessing mid-gap is 26% off. Any that it didn't find in the gap (6) count as at its edge. That passed our mark. The tests of the method as it's run here weren't blind: the calculation, and our rules for which values count, were refined after results on those cases had been seen, though nothing was fitted to them."}, "values": {"host_band_gap_eV": 1.67, "stable_charges": [0, -1, -2], "transition_levels": [{"charges": "0/-1", "above_valence_band_eV": 0.38, "below_conduction_band_eV": 1.3}, {"charges": "-1/-2", "above_valence_band_eV": 0.75, "below_conduction_band_eV": 0.92}], "capture_of_a_carrier": {"check_of_the_relaxation_energy": {"method": "r²SCAN in VASP, on its own structures, corrected for each cell's size", "in_the_first_supercell_at_one_k_point_eV": 0.12, "in_96_atoms_with_four_k_points_eV": 0.09, "note": "With those four the defect's level is a partly filled band, which can hide a real Jahn–Teller distortion, so that cell's value may itself be too low."}, "charge_before": -1, "captures": "electron", "zero_phonon_line_eV": 0.92, "relaxation_energy_eV": 0.11, "mean_phonon_energy_meV": 26, "huang_rhys_factor": 4.2, "classical_barrier_to_nonradiative_capture_eV": 1.53, "emission_peak_if_radiative_eV": 0.82, "emission_width_at_300_K_eV": 0.18}}}, "DD-RSH-CAM": {"method": {"name": "DD-RSH-CAM supercell at one k-point, with the atoms relaxed from where r²SCAN left them after a search in PBEsol, and corrected for its size, with r²SCAN's changes of energy in a larger supercell of 96 atoms at four k-points", "program": "Our DFT code, after the semilocal runs in VASP 6.6.1, with our own scripts for the search, the relaxations and the size correction", "known_error": "As it's run here, against 31 measured levels of 4d and 5d metals on a site (21 in Si or Ge), this method was 0.17 eV off on average, or 13% of the gap (32% at worst), and mostly too high, where guessing mid-gap is 25% off. Any that it didn't find in the gap (6) count as at its edge. That passed our mark. It gave no value for 2 more. The tests of the method as it's run here weren't blind: the calculation, and our rules for which values count, were refined after results on those cases had been seen, though nothing was fitted to them."}, "values": {"host_band_gap_eV": 1.89, "stable_charges": [1, 0, -1, -2], "transition_levels": [{"charges": "+1/0", "above_valence_band_eV": 0.0, "below_conduction_band_eV": 1.89}, {"charges": "0/-1", "above_valence_band_eV": 0.43, "below_conduction_band_eV": 1.46}, {"charges": "-1/-2", "above_valence_band_eV": 0.8, "below_conduction_band_eV": 1.1}], "capture_of_a_carrier": {"check_of_the_relaxation_energy": {"method": "r²SCAN in VASP, on its own structures, corrected for each cell's size", "in_the_first_supercell_at_one_k_point_eV": 0.12, "in_96_atoms_with_four_k_points_eV": 0.09, "note": "With those four the defect's level is a partly filled band, which can hide a real Jahn–Teller distortion, so that cell's value may itself be too low."}, "charge_before": -1, "captures": "electron", "zero_phonon_line_eV": 1.1, "relaxation_energy_eV": 0.11, "mean_phonon_energy_meV": 26, "huang_rhys_factor": 4.2, "classical_barrier_to_nonradiative_capture_eV": 2.24, "emission_peak_if_radiative_eV": 0.99, "emission_width_at_300_K_eV": 0.18}}}}, "agreement": "The functionals r²SCAN, HSE06 and DD-RSH-CAM agree that this defect can turn negative (an acceptor level), but not on whether it can also turn positive (a donor level): in r²SCAN and HSE06 it is stable at a charge of 0, −1 and −2; in DD-RSH-CAM at +1, 0, −1 and −2. A level counts here however deep it is, and needn't dope the crystal. Of the levels that can be compared, (−1/−2) differs most: r²SCAN, HSE06 and DD-RSH-CAM put it 49%, 45% and 42% of the way up their gaps, and differ by 7% of the gap. These results aren't independent: the hybrids start from r²SCAN's structures and spins, or from each other's, and try no other charge, and r²SCAN takes HSE06's band edges.", "formation_energy_from_the_elements_in_mid_gap": {"about": "The guest comes from its element at 0 K, and any atom that it replaces returns to its own, so no compound limits their chemical potentials. The Fermi level is in the middle of HSE06's gap, and each method has its own lowest charge there. The elements have r²SCAN's structures and magnetic orders in each method, but for weak moments and moves worth under 0.05 eV, and any change that r²SCAN found in a larger supercell is added in each. Unless it's noted otherwise, the r²SCAN and rev-vdW-DF2 values are VASP's, shifted by our DFT code's difference from it on single points in r²SCAN. The HSE06 value comes from the same code and supercells as its levels, with no dispersion forces. The rev-vdW-DF2 value comes from single points in VASP on r²SCAN's structures and spins, at each charge within 0.5 eV of the lowest in r²SCAN. HSE06's and rev-vdW-DF2's formation energies haven't been checked against measurements. The charge in mid-gap is −2 in r²SCAN, −2 in HSE06, −1 in rev-vdW-DF2.", "r²SCAN": {"program": "VASP, shifted towards our DFT code", "charge": -2, "energy_eV": 2.27}, "HSE06": {"program": "our DFT code", "charge": -2, "energy_eV": 2.33, "by_charge_with_fermi_level_at_valence_band_top_eV": {"0": 2.88, "−1": 3.25, "−2": 4.0}}, "rev-vdW-DF2": {"program": "VASP, shifted towards our DFT code", "charge": -1, "energy_eV": 2.09}, "agreement": {"on_the_sign": "they agree", "spread_eV": 0.24, "spread_as_percent_of_the_mean_size": 11}}, "explaining_quantities": {"about": "These are for the first supercell, and the charges that came out stable, except those whose energy is only an estimate. Each functional relaxes from the last one's structure, and stops once it's predicted to gain under 8 meV more (16 in r²SCAN, after its first step), so distances may be a few hundredths of an Å off its own minimum, or still the last one's. One k-point can split bonds that should be equal, by as much as 6% for a soft centre in a narrow gap, and so a splitting of that size doesn't show a real distortion. A guest's move off its site may be false too. Orbitals are Kohn–Sham ones at the supercell's one k-point, which misses the band edges, and count from that functional's own valence-band top with no correction for the cell's charge, so they aren't transition levels. The nearest atoms needn't all be bonded.", "host_band_edges_on_r²SCAN's_structure_with_the_mean_potentials_aligned": {"r²SCAN": {"valence_band_top_eV": 0.0, "conduction_band_bottom_eV": 1.28}, "HSE06": {"valence_band_top_eV": -0.18, "conduction_band_bottom_eV": 1.49}}, "host_static_permittivity_in_r²SCAN_principal_values": [12.6, 12.6, 12.6], "r²SCAN": {"moments_and_shares": "within VASP's atomic spheres", "nearest_atoms_of_the_replaced_atom_Å": {"As": [2.46, 2.46, 2.46, 2.46]}, "by_charge": {"0": {"is_settled": false, "nearest_atoms_Å": {"As": [2.51, 2.52, 2.59, 2.59]}, "guest_off_its_site_Å": 0.08, "largest_move_of_a_host_atom_Å": 0.13, "the_cell's_moment_μB": 2, "moment_on_the_guest_μB": 0.22, "highest_filled_orbital": {"eV": -0.2, "percent_on_the_guest": 19}, "lowest_empty_orbital": {"eV": 0.09, "percent_on_the_guest": 20}}, "-1": {"nearest_atoms_Å": {"As": [2.52, 2.53, 2.55, 2.55]}, "guest_off_its_site_Å": 0.03, "largest_move_of_a_host_atom_Å": 0.1, "the_cell's_moment_μB": 1, "moment_on_the_guest_μB": 0.13, "highest_filled_orbital": {"eV": 0.04, "percent_on_the_guest": 22}, "lowest_empty_orbital": {"eV": 0.21, "percent_on_the_guest": 23}}, "-2": {"nearest_atoms_Å": {"As": [2.52, 2.53, 2.53, 2.53]}, "guest_off_its_site_Å": 0.0, "largest_move_of_a_host_atom_Å": 0.07, "the_cell's_moment_μB": 0, "highest_filled_orbital": {"eV": 0.17, "percent_on_the_guest": 25}, "lowest_empty_orbital": {"eV": 2.04, "percent_on_the_guest": 1}}}}, "HSE06": {"moments_and_shares": "Hirshfeld's and Voronoi's, in our DFT code", "nearest_atoms_of_the_replaced_atom_Å": {"As": [2.46, 2.46, 2.46, 2.46]}, "by_charge": {"0": {"no_atom_moved_in_this_functional": true, "nearest_atoms_Å": {"As": [2.51, 2.52, 2.59, 2.59]}, "guest_off_its_site_Å": 0.08, "largest_move_of_a_host_atom_Å": 0.13, "the_cell's_moment_μB": 2, "moment_on_the_guest_μB": 0.3, "highest_filled_orbital": {"eV": -0.23, "percent_on_the_guest": 12}, "lowest_empty_orbital": {"eV": 0.4, "percent_on_the_guest": 14}}, "-1": {"nearest_atoms_Å": {"As": [2.52, 2.53, 2.54, 2.55]}, "guest_off_its_site_Å": 0.02, "largest_move_of_a_host_atom_Å": 0.11, "the_cell's_moment_μB": 1, "moment_on_the_guest_μB": 0.16, "highest_filled_orbital": {"eV": -0.04, "percent_on_the_guest": 14}, "lowest_empty_orbital": {"eV": 0.49, "percent_on_the_guest": 16}}, "-2": {"no_atom_moved_in_this_functional": true, "nearest_atoms_Å": {"As": [2.52, 2.53, 2.53, 2.53]}, "guest_off_its_site_Å": 0.0, "largest_move_of_a_host_atom_Å": 0.07, "the_cell's_moment_μB": 0, "highest_filled_orbital": {"eV": 0.08, "percent_on_the_guest": 15}, "lowest_empty_orbital": {"eV": 2.38, "percent_on_the_guest": 1}}}}, "DD-RSH-CAM": {"moments_and_shares": "Hirshfeld's and Voronoi's, in our DFT code", "nearest_atoms_of_the_replaced_atom_Å": {"As": [2.46, 2.46, 2.46, 2.46]}, "by_charge": {"+1": {"nearest_atoms_Å": {"As": [2.58, 2.59, 2.59, 2.59]}, "guest_off_its_site_Å": 0.01, "largest_move_of_a_host_atom_Å": 0.14, "the_cell's_moment_μB": 3, "moment_on_the_guest_μB": 0.38, "highest_filled_orbital": {"eV": -0.52, "percent_on_the_guest": 7}, "lowest_empty_orbital": {"eV": 0.3, "percent_on_the_guest": 12}}, "0": {"nearest_atoms_Å": {"As": [2.52, 2.52, 2.6, 2.6]}, "guest_off_its_site_Å": 0.07, "largest_move_of_a_host_atom_Å": 0.13, "the_cell's_moment_μB": 2, "moment_on_the_guest_μB": 0.27, "highest_filled_orbital": {"eV": -0.21, "percent_on_the_guest": 12}, "lowest_empty_orbital": {"eV": 0.51, "percent_on_the_guest": 13}}, "-1": {"nearest_atoms_Å": {"As": [2.52, 2.53, 2.55, 2.56]}, "guest_off_its_site_Å": 0.01, "largest_move_of_a_host_atom_Å": 0.12, "the_cell's_moment_μB": 1, "moment_on_the_guest_μB": 0.14, "highest_filled_orbital": {"eV": -0.02, "percent_on_the_guest": 13}, "lowest_empty_orbital": {"eV": 0.58, "percent_on_the_guest": 14}}, "-2": {"nearest_atoms_Å": {"As": [2.53, 2.53, 2.53, 2.53]}, "guest_off_its_site_Å": 0.0, "largest_move_of_a_host_atom_Å": 0.07, "the_cell's_moment_μB": 0, "highest_filled_orbital": {"eV": 0.08, "percent_on_the_guest": 13}, "lowest_empty_orbital": {"eV": 2.42, "percent_on_the_guest": 1}}}}}, "structure": {"host": {"relaxed_in": "r²SCAN", "relaxed_by": "our DFT code", "cell": {"a": 5.671}, "sites": [["Ga", "3c", 0, 0.5, 0.5], ["Al", "1a", 0, 0, 0], ["As", "4e", 0.2498, 0.2498, 0.2498]], "starting_structure": "an ordered model of a disordered alloy, made by putting other elements into a structure from the Materials Project or the Crystallography Open Database and relaxing it with the learned potential PET-OMat"}, "defect_in_r²SCAN": {"supercell_vectors_Å": [[-5.671, -5.671, 5.671], [-5.671, 5.671, 5.671], [-5.671, 0.0, -11.342]], "the_16_nearest_atoms_from_the_guest_by_charge_Å": {"0, not settled": [["As", 1.52, -1.34, -1.49], ["As", -1.52, -1.34, 1.5], ["As", -1.49, 1.53, -1.45], ["As", 1.48, 1.54, 1.46], ["Al", 0.02, -2.73, -2.83], ["Al", -0.01, -2.73, 2.83], ["Ga", -2.85, -2.75, 0.02], ["Ga", 2.85, -2.75, -0.03], ["Ga", 2.86, 0.06, 2.84], ["Ga", -2.86, 0.06, -2.85], ["Al", 0.01, 2.9, -2.83], ["Al", -0.01, 2.91, 2.83], ["Ga", -2.89, 0.06, 2.88], ["Ga", 2.89, 0.06, -2.88], ["Ga", 2.86, 2.92, -0.02], ["Ga", -2.86, 2.92, 0.01]], "-1": [["As", 1.48, -1.46, -1.43], ["As", -1.47, -1.46, 1.45], ["As", -1.45, 1.54, -1.41], ["As", 1.46, 1.53, 1.43], ["Ga", -2.81, 0.03, -2.79], ["Ga", 2.81, 0.03, 2.8], ["Ga", 2.83, -0.03, -2.81], ["Ga", -2.83, -0.03, 2.82], ["Al", 0.04, -2.83, -2.82], ["Al", -0.04, -2.83, 2.84], ["Al", 0.0, 2.87, -2.82], ["Al", 0.0, 2.87, 2.84], ["Ga", -2.85, -2.86, 0.06], ["Ga", 2.86, -2.86, -0.05], ["Ga", -2.86, 2.89, 0.01], ["Ga", 2.87, 2.89, 0.0]], "-2": [["As", 1.44, -1.47, -1.45], ["As", -1.45, -1.47, 1.46], ["As", 1.45, 1.46, 1.47], ["As", -1.45, 1.46, -1.46], ["Ga", 2.83, -0.06, -2.82], ["Ga", -2.84, -0.06, 2.82], ["Ga", 2.82, 0.04, 2.84], ["Ga", 2.83, 2.83, 0.05], ["Ga", -2.83, 0.04, -2.84], ["Ga", -2.83, 2.83, -0.05], ["Al", -0.04, 2.84, -2.83], ["Al", 0.03, 2.84, 2.83], ["Ga", 2.84, -2.85, -0.06], ["Ga", -2.84, -2.85, 0.06], ["Al", 0.05, -2.86, -2.84], ["Al", -0.05, -2.86, 2.85]]}}}, "notes": {"on all the methods": ["Charges from +4 to −4 were calculated, in a supercell of 48 atoms whose images lie 9.8 Å apart. There, at one mean-value k-point, away from Γ, VASP relaxed 64 defect structures with PBEsol, and then, with r²SCAN, the best at each charge that the defect held. A relaxation stops, often at its first step in the second functional, once it is predicted to gain under 4 meV more in the first or 8 meV in the second (16 after its first step), and that gain is counted. One that runs out of steps may have up to 50 meV left. The size correction (after Kumagai and Oba) uses a static permittivity of 12.6. Of the structures in PBEsol, 32 began from random distortions, at charges of +1, 0, −1 and −2. Where PBEsol left other forms near the best there, the lowest few were relaxed in r²SCAN too. That stage found no clearly lower state that is counted.", "Only the nearest neighbours are listed, so longer bonds may be left out.", "Every value leaves out spin–orbit coupling, which in r²SCAN narrows the host's gap by 0.10 eV (8%).", "The host was relaxed with its symmetry kept. On a coarser k-mesh that both codes took, VASP's gap with the supercell's PAW files differs from our DFT code's in HSE06 by −0.017 eV (−1.0%), and in DD-RSH-CAM by −0.084 eV (−4.5%). The conduction-band bottom is set by our DFT code's gap, so depths below it from VASP's cells would change by as much against VASP's own.", "DD-RSH-CAM's share of exact exchange comes from the electronic permittivity in r²SCAN, and wasn't made self-consistent. Fitted to the screening in the random-phase approximation on r²SCAN's bands, its inverse range is 1.20 Å⁻¹.", "The search can still miss a lower structure. In 91 settled defects of a random sample, twelve further random starting structures at each charge that they held lowered the least energy at some Fermi level by over 0.1 eV in 11, in r²SCAN's first supercell. The median of those falls was 0.4 eV (17% of the gap), and the largest 1.9 eV. Counting unstable charges too, 27 of 424 states fell by over 0.1 eV. This record's values include no such further random structures.", "To scale any error here, 0.1 eV is 6% of this crystal's gap in HSE06. The tests and other runs of ours that the methods' notes cite mostly used earlier builds of the programs."], "on r²SCAN": ["Aligned by the mean electrostatic potential, HSE06's valence-band top lies 0.18 eV below r²SCAN's, and its conduction-band bottom 0.21 eV above r²SCAN's, whose gap is 1.28 eV with the supercell's settings. Unless it is said below, a deep level stays put while those edges move, so its depth changes by that edge's shift.", "With r²SCAN, VASP also relaxed the states that are stable or nearly so in a larger supercell, of 96 atoms whose images lie 13.9 Å apart, and corrected them likewise. That changed their energies by −0.29 eV at +1, −0.22 eV at 0, −0.16 eV at −1 and +0.01 eV at −2. In that cell they and the perfect crystal were last relaxed with four k-points in place of one, which by itself changed their energies by up to 0.06 eV, except that a state with a trapped or a widely spread carrier kept one, and takes that change from a state without it. The results include those changes, while the structures and the relaxation that follows a capture are the first cell's. Any other charge takes the change of the nearest one that was repeated. Counting from the valence-band top, the first cell alone gave (0/−1) at 0.36 eV; (−1/−2) at 0.65 eV. A still larger cell might move (−1/−2) by up to as much again, either way.", "No positive state was found to be stable in the gap (though the crossing (+1/0) lies only 0.21 eV inside the valence band).", "At a charge of −2, it has 4 As at 2.53 Å, where Ga had 4 As at 2.46 Å. At a charge of −1, with one unpaired electron and 62% of the atoms' spin on two As and one Ag, it has 4 As at 2.52 to 2.55 Å, where Ga had 4 As at 2.46 Å. At a charge of 0, with two unpaired electrons and 61% of the atoms' spin on one Ag and three As, it has 4 As at 2.51 to 2.59 Å, where Ga had 4 As at 2.46 Å.", "These energies put the crystal 3 meV per atom above its competing phases of other formulas, which is within the functional's error, so it is taken as level with them, which narrows the chemical potentials' range or fixes them.", "At a charge of −1 the defect can capture an electron from the conduction-band bottom, which frees 0.86 eV. The atoms then move, by 1.9 amu^½ Å in mass-weighted distance, and give 0.12 eV to phonons, so the emission peaks at 0.73 eV. Of that relaxation, 0.03 eV is the correction for the cell's size, mostly for the ions' polarisation beyond it. The motion and its forces are only those within the cell. By the forces that set off that motion, the phonons' mean energy is 26 meV, and so the Huang–Rhys factor is 4.7. That makes the band 0.13 eV wide at half its height in the cold, and 0.19 eV at 300 K. The two states' parabolas cross 1.1 eV up, which is the classical barrier to capture without light. Any error in HSE06's gap passes into these energies. Stiff modes rule the phonons' mean energy, so the Huang–Rhys factor is a lower bound. This isn't the light of a transition within Ag's own d or f shells, which wasn't calculated. In our tests of an earlier version of this method in GaN, emission peaks were 0.15 to 0.9 eV too low, or 4 to 26% of its gap.", "Where Ag has a partly filled d or f shell, its levels are less sure, since r²SCAN misplaces such a shell. The spin isn't settled, since in the first supercell, with no unpaired electrons the charge of 0 lies only about 0.04 eV higher than with two.", "These numbers aren't settled, and are only for information. With the Fermi level at the valence-band top, the formation energy came out at 4.86 eV at a charge of +4.", "With the Fermi level at the valence-band top, the formation energy is 3.79 eV at a charge of +3. By these runs that charge is never stable, and in a larger cell the defect may not keep it.", "With the Fermi level less than 0.16 eV below the conduction-band bottom its energy is below zero, so it would form until it had pushed the Fermi level back.", "At a charge of +2 and +1, where it isn't stable, the last carriers may be the band's own, which only so small a cell holds near the defect.", "The chemical potentials rest on energies at 0 K in r²SCAN, by our DFT code, of the elements, the host and any competing phases, each relaxed within its symmetry and searched for lower magnetic states in small cells. Those phases were picked from lists of known and predicted crystals by earlier calculations and learned potentials' estimates, so one may have been missed. Unmeasured cells that seem to be only the host with a little of the guest weren't counted."], "on HSE06": ["Our DFT code then relaxed the perfect cell and nine of the defect's structures in HSE06, on the same lattice. The perfect cell's atoms hardly moved. The valence-band top and the gap of 1.67 eV are HSE06's by our DFT code for the crystal's own cell, whose atoms were relaxed likewise, but on a k-mesh and with its symmetry kept. That hardly changed the gap.", "At each structure's end our DFT code searched for a lower electronic state, with the net spin free. The atoms were held in that search, so it can miss a state that is lower only once they have moved. For the states that count it found none more than 0.03 eV lower.", "With r²SCAN, VASP also relaxed the states that are stable or nearly so in a larger supercell, of 96 atoms whose images lie 13.9 Å apart, and corrected them likewise. That changed their energies by −0.29 eV at +1, −0.22 eV at 0, −0.16 eV at −1 and +0.01 eV at −2. In that cell they and the perfect crystal were last relaxed with four k-points in place of one, which by itself changed their energies by up to 0.06 eV, except that a state with a trapped or a widely spread carrier kept one, and takes that change from a state without it. HSE06 wasn't run in that cell, and its energies at those charges are given the same changes. A still larger cell might move a level by up to as much again, either way. Any other charge takes the change of the nearest one that was repeated.", "As the Fermi level rises through the gap, the defect's charge goes from 0 to −1, then −2. (0/−1) lies 0.38 eV above the valence-band top and 1.30 eV below the conduction-band bottom. (−1/−2) lies 0.75 eV above the valence-band top and 0.92 eV below the conduction-band bottom. No positive state was found to be stable in the gap (though the crossing (+1/0) lies only 0.07 eV inside the valence band).", "Counting from the valence-band top, the study from r²SCAN's energies, in the same gap, has (0/−1) at 0.42 eV; (−1/−2) at 0.82 eV.", "At a charge of −2, it has 4 As at 2.53 Å, where Ga had 4 As at 2.46 Å. At a charge of −1, with one unpaired electron and 59% of the atoms' spin on two As and one Ag, it has 4 As at 2.52 to 2.55 Å, where Ga had 4 As at 2.46 Å. At a charge of 0, with two unpaired electrons and 57% of the atoms' spin on three As and one Ag, it has 4 As at 2.51 to 2.59 Å, where Ga had 4 As at 2.46 Å.", "The defect's own relaxation in HSE06 gained 0.02 eV at +4, 0.02 eV at +3, 0.01 eV at +2, 0.00 eV at +1, 0.00 eV at 0, 0.00 eV at −1 and 0.00 eV at −2.", "At a charge of −1 the defect can capture an electron from the conduction-band bottom, which frees 0.92 eV. The atoms then move, by 2.0 amu^½ Å in mass-weighted distance, and give 0.11 eV to phonons, so the emission peaks at 0.82 eV. By the forces that set off that motion, the phonons' mean energy is 26 meV, and so the Huang–Rhys factor is 4.2. That makes the band 0.12 eV wide at half its height in the cold, and 0.18 eV at 300 K. The two states' parabolas cross 1.5 eV up, which is the classical barrier to capture without light. Any error in HSE06's gap passes into these energies. Stiff modes rule the phonons' mean energy, so the Huang–Rhys factor is a lower bound. This isn't the light of a transition within Ag's own d or f shells, which wasn't calculated. This hybrid's light, as it's calculated here, wasn't checked against measurement.", "Where Ag has a partly filled d or f shell, its levels are less sure, since its starting structures and spins come from semilocal functionals, and a hybrid too can misplace such a shell.", "The search can miss holes that are trapped on separate anions, and the hybrid was given a further start for them only where its notes say so, on one choice of atoms. So a state with several holes may lie lower than any here, by some tenths of an eV or more, which would move or add levels on the valence band's side."], "on DD-RSH-CAM": ["Our DFT code then relaxed the perfect cell and nine of the defect's structures in DD-RSH-CAM, on the same lattice. The perfect cell's atoms moved by up to 0.01 Å, which gained 0.01 eV, and the defect's structures were given the same moves beforehand. The valence-band top and the gap of 1.89 eV are DD-RSH-CAM's by our DFT code for the crystal's own cell, whose atoms were relaxed likewise, but on a k-mesh and with its symmetry kept. That widened the gap by 0.01 eV. DD-RSH-CAM's share of exact exchange falls from 100% at short range to 9% at long range, which is the inverse of the crystal's electronic permittivity, and is half way between at 0.4 Å.", "The study in r²SCAN doesn't give +1 as a stable charge. In the hybrid, our test of the orbitals doesn't show the last carriers there to be the band's own. They may still lie largely on the host's atoms, so that charge is less sure.", "At each structure's end our DFT code searched for a lower electronic state, with the net spin free. The atoms were held in that search, so it can miss a state that is lower only once they have moved. For the states that count it found none more than 0.03 eV lower.", "With r²SCAN, VASP also relaxed the states that are stable or nearly so in a larger supercell, of 96 atoms whose images lie 13.9 Å apart, and corrected them likewise. That changed their energies by −0.29 eV at +1, −0.22 eV at 0, −0.16 eV at −1 and +0.01 eV at −2. In that cell they and the perfect crystal were last relaxed with four k-points in place of one, which by itself changed their energies by up to 0.06 eV, except that a state with a trapped or a widely spread carrier kept one, and takes that change from a state without it. DD-RSH-CAM wasn't run in that cell, and its energies at those charges are given the same changes. A still larger cell might move a level by up to as much again, either way. Any other charge takes the change of the nearest one that was repeated.", "As the Fermi level rises through the gap, the defect's charge goes from +1 to 0, then −1, then −2. (+1/0) lies 0.00 eV above the valence-band top and 1.89 eV below the conduction-band bottom. (0/−1) lies 0.43 eV above the valence-band top and 1.46 eV below the conduction-band bottom. (−1/−2) lies 0.80 eV above the valence-band top and 1.10 eV below the conduction-band bottom.", "Counting from the valence-band top, the study from r²SCAN's energies, in HSE06's gap of 1.7 eV, has (0/−1) at 0.42 eV; (−1/−2) at 0.82 eV. That puts (0/−1) 1.25 eV and (−1/−2) 0.86 eV below HSE06's conduction-band bottom.", "At a charge of −2, it has 4 As at 2.53 Å, where Ga had 4 As at 2.46 Å. At a charge of −1, with one unpaired electron and 59% of the atoms' spin on two As and one Ag, it has 4 As at 2.52 to 2.56 Å, where Ga had 4 As at 2.46 Å. At a charge of 0, with two unpaired electrons and 57% of the atoms' spin on three As and one Ag, it has 4 As at 2.52 to 2.60 Å, where Ga had 4 As at 2.46 Å. At a charge of +1, with three unpaired electrons and 63% of the atoms' spin on four As and one Ag, it has 4 As at 2.59 Å, where Ga had 4 As at 2.46 Å.", "The defect's own relaxation in DD-RSH-CAM gained 0.03 eV at +4, 0.02 eV at +3, 0.01 eV at +2, 0.01 eV at +1, 0.00 eV at 0, 0.01 eV at −1 and 0.00 eV at −2.", "At a charge of −1 the defect can capture an electron from the conduction-band bottom, which frees 1.10 eV. The atoms then move, by 2.0 amu^½ Å in mass-weighted distance, and give 0.11 eV to phonons, so the emission peaks at 0.99 eV. By the forces that set off that motion, the phonons' mean energy is 26 meV, and so the Huang–Rhys factor is 4.2. That makes the band 0.12 eV wide at half its height in the cold, and 0.18 eV at 300 K. The two states' parabolas cross 2.2 eV up, which is the classical barrier to capture without light. Any error in DD-RSH-CAM's gap passes into these energies. Stiff modes rule the phonons' mean energy, so the Huang–Rhys factor is a lower bound. This isn't the light of a transition within Ag's own d or f shells, which wasn't calculated. This hybrid's light, as it's calculated here, wasn't checked against measurement.", "Where Ag has a partly filled d or f shell, its levels are less sure, since its starting structures and spins come from semilocal functionals, and a hybrid too can misplace such a shell.", "The level (+1/0) lies so near the valence-band top that the charge +1 may not be stable.", "The search can miss holes that are trapped on separate anions, and the hybrid was given a further start for them only where its notes say so, on one choice of atoms. So a state with several holes may lie lower than any here, by some tenths of an eV or more, which would move or add levels on the valence band's side."]}, "run_times": ["HSE06 single point, with a search for lower states, in our DFT code, 2 runs (48 atoms): 146 to 309 s each on 8 vCPUs (AMD EPYC, Intel Xeon).", "HSE06 relaxation, with a search for lower states, in our DFT code, 10 runs (48 atoms): 74 to 1,081 s each on 8 vCPUs (AMD EPYC, Intel Xeon).", "HSE06 band edges of the host in our DFT code, 2 runs (8 atoms): 8 to 12 s each on 16 vCPUs (AMD EPYC).", "HSE06 relaxation of the host's own cell in our DFT code (8 atoms): 14 s on 8 vCPUs (AMD EPYC).", "DD-RSH-CAM single point, with a search for lower states, in our DFT code, 2 runs (48 atoms): 323 to 524 s each on 8 vCPUs (Intel Xeon).", "DD-RSH-CAM relaxation, with a search for lower states, in our DFT code, 10 runs (48 atoms): 177 to 1,420 s each on 8 vCPUs (AMD EPYC, Intel Xeon).", "DD-RSH-CAM band edges of the host in our DFT code, 2 runs (8 atoms): 10 to 13 s each on 16 vCPUs (AMD EPYC).", "DD-RSH-CAM relaxation of the host's own cell in our DFT code (8 atoms): 29 s on 8 vCPUs (Intel Xeon).", "HSE06 single point of a reference in our DFT code, 2 runs (1 to 4 atoms): 9 to 31 s each on 8 vCPUs (AMD EPYC).", "r²SCAN single point, with a search for lower states, in our DFT code, 4 runs (48 atoms): 56 to 244 s each on 8 vCPUs (Intel Xeon).", "r²SCAN single point of a reference in our DFT code, 2 runs (1 to 4 atoms): 3 to 5 s each on 8 vCPUs (AMD EPYC).", "G₀W₀ of the host in our DFT code (8 atoms): 11 s on 16 vCPUs (AMD EPYC).", "G₀W₀ of a doped supercell in our DFT code (48 atoms): 38 s on 16 vCPUs (AMD EPYC)."]}